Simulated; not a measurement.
{"fragment": "NHNH", "formula": "H2N2", "face": "Ir(211)", "about": "Part of a network of reactions for the thermal atomic layer deposition of Ir on itself. The slab was cut from the crystal at rev-vdW-DF2's lattice (a = 3.859 Å), and is 8.5 Å thick, with its lowest 50% of atoms held. It has (111) terraces three atoms wide, between (100) steps. In rev-vdW-DF2's tests of this slab with Cl, CO and an adatom, a finer k-mesh than the energies' moved an energy of adsorption by up to 0.008 eV (0.4%), a wider cell (where the site was the same) by 0.009 eV (0.5%), and more held layers by 0.02 eV (1.2%), where the percentages are of those energies' mean size.", "method": "Plane-wave PAW DFT. rev-vdW-DF2 made the structures and vibrations, from starts that learned potentials proposed, and r²SCAN+rVV10, optB88-vdW and RPBE are single points on those structures. optB88-vdW is close kin to rev-vdW-DF2, so their agreement shows little, and RPBE has no dispersion, so it binds large fragments too weakly. A star marks what is adsorbed. Each fragment is alone in its cell on a clean face, where a film that grows is crowded and rough. Energies are electronic, with no zero-point energy unless they say so. The slab is Ir72, with its lowest 36 atoms held, in a cell of 1.09 nm² by 25 Å, with a dipole correction. Its k-mesh is 2×2 shifted for structures and 3×3 shifted for energies, which are extrapolated from a Gaussian smearing of 0.2 eV. Each energy had a search for lower electronic states. rev-vdW-DF2's also tested for a magnet, and the other methods have spin only where it found one. Free molecules and solids were relaxed in rev-vdW-DF2 too, in cells and meshes of their own, and each method has one cutoff for them and the slab. Atoms count as bonded within 1.22 times the sum of their covalent radii plus 0.1 Å, and hollows of different stacking aren't told apart. Wavenumbers are with the slab held still, so by the reduced mass the stretch of a bond to one of its atoms is too low, by up to about half where that atom is much the lighter.", "search": "The learned potential PET-MAD relaxed 40 starts, which were made by docking it at random sites. It then tried 16 changes to the lowest. Another learned potential relaxed 96 more starts. DFT relaxed 2 of the proposed structures.", "known_errors": ["Against 9 binding energies of H, O and small molecules on Ru, Rh and Ir, derived from measurements, the mean absolute error was 0.33 eV (29% of the mean size) in rev-vdW-DF2, 0.49 (43%) in r²SCAN+rVV10, 0.33 (29%) in optB88-vdW and 0.29 (25%) in RPBE. In rev-vdW-DF2, all of them were too strong. RPBE's error is mostly that of NH₃ and two alkanes, which it binds too weakly or not at all. In rev-vdW-DF2, 7 differences between them of over 0.2 eV (0.61 on average) were 25% off, and 100% had the right sign. So rev-vdW-DF2 missed our pass mark (0.2 eV and 25%, with differences under 50% off and 85% right in sign). Trends between faces are barely tested. No measured case had a halogen, a precursor or a large ligand, or was on Mo or a compound.", "A random 75 early fragments were searched again, about three times as hard and from another seed. In rev-vdW-DF2 that found a state over 0.1 eV lower (3% of a mean formation energy) in 6 of them, by at most 0.8 eV. The larger ones among them had had about 50 to 65 starts on PET-MAD, where later ones have 112."], "adsorption_energy_eV": {"reaction": "NHNH(g) → NHNH*", "rev-vdW-DF2": -3.04, "r²SCAN+rVV10": -3.3, "optB88-vdW": -2.96, "RPBE": -2.32, "range": "0.98 eV, 34% of their mean size (0.34 eV without RPBE)", "signs": "agree"}, "formation_energy_eV": {"reaction": "2 NH3(g) → NHNH* + 2 H2(g)", "rev-vdW-DF2": 0.21, "r²SCAN+rVV10": 0.28, "optB88-vdW": 0.22, "RPBE": 0.93, "range": "0.72 eV, 176% of their mean size (0.07 eV without RPBE)", "signs": "agree"}, "desorption": {"about": "Whole, by detailed balance with an ideal gas, assuming that every collision sticks with no barrier, on 15 sites a nm². It may react sooner. The adsorbate's atoms vibrate harmonically on a rigid slab, with imaginary modes and those under 50 cm⁻¹ raised to that, which understates the entropy of what is loosely bound.", "°C": [200, 300, 400], "rev-vdW-DF2_zero_point_change_on_adsorbing_eV": 0.09, "free_energy_of_adsorption_at_10_Pa_eV": {"rev-vdW-DF2": [-1.73, -1.47, -1.22], "r²SCAN+rVV10": [-1.99, -1.73, -1.48], "optB88-vdW": [-1.65, -1.39, -1.14], "RPBE": [-1.01, -0.75, -0.5]}, "log10_rate_constant_per_s": {"rev-vdW-DF2": [-14.3, -8.8, -5.0], "r²SCAN+rVV10": [-17.0, -11.1, -7.0], "optB88-vdW": [-13.4, -8.1, -4.4], "RPBE": [-6.6, -2.5, 0.4], "range": [10.4, 8.6, 7.4], "range_without_RPBE": [3.6, 3.0, 2.6]}}, "in_rev-vdW-DF2": {"bonded": "N to 1 Ir (×2)", "bonds_to_the_slab_Å": {"N1–Ir(s)": [1.97], "N3–Ir(s)": [1.97]}, "own_bonds_Å": {"N1–H2": 1.03, "N1–N3": 1.32, "N3–H4": 1.03}, "bader_charge_e": -0.25, "bader_charges_e": {"N1": -0.52, "H2": 0.39, "N3": -0.52, "H4": 0.39}, "work_function_eV": {"clean": 5.53, "with_it": 4.59}, "d_band_centre_of_the_bonded_atoms_when_clean_eV": -1.9, "largest_move_of_a_slab_atom_Å": 0.09, "wavenumbers_cm-1": "86 294 323 444 511 542 638 1196 1261 1394 3323 3339", "poses_and_their_eV_above_it_on_the_structures_mesh": [["N to 1 Ir (×2)", 0.0], ["N to 2 Ir (×2)", 0.37]], "structure_Å": "N1 0.00 0.00 1.83; H2 -0.08 0.61 2.66; N3 1.02 -0.83 1.83; H4 1.64 -0.80 2.66; Ir(s) -0.85 0.15 0.07; Ir(s) 1.34 -1.64 0.07"}, "run_times": ["a search for a fragment's poses with the learned potential PET-MAD (76 atoms): 120 s on 16 vCPUs (AMD EPYC).", "relaxations with a learned potential, and not DFT (76 atoms): 14 s on one shared H100.", "rev-vdW-DF2 relaxation of a slab, 3 runs (72 to 76 atoms): 37 to 119 s each on 16 vCPUs (AMD EPYC).", "rev-vdW-DF2 single point on a slab, with a search for lower electronic states, 3 runs (72 to 76 atoms): 23 to 321 s each on 16 vCPUs (AMD EPYC).", "r²SCAN+rVV10 single point on a slab, with a search for lower electronic states, 2 runs (72 to 76 atoms): 120 to 179 s each on 16 vCPUs (AMD EPYC).", "optB88-vdW single point on a slab, with a search for lower electronic states, 2 runs (72 to 76 atoms): 48 to 91 s each on 16 vCPUs (AMD EPYC, Intel Xeon).", "RPBE single point on a slab, with a search for lower electronic states, 2 runs (72 to 76 atoms): 37 to 70 s each on 16 vCPUs (AMD EPYC, Intel Xeon).", "rev-vdW-DF2 force constants of an adsorbate by finite differences in the DFT code (76 atoms): 362 s on 16 vCPUs (AMD EPYC)."]}